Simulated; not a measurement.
{"formula": "Hg3AsS4Br", "space_group": "P6_3mc", "property": "relaxed structure and ground state", "method": {"name": "vdW-DF3-opt2", "program": "VASP 6.6.1", "in_general": "The crystal is relaxed with density functional theory in VASP, a plane-wave PAW code, using vdW-DF3-opt2, a nonlocal van der Waals functional, with spin. DFT starts from a learned potential's guess (PET-MAD or PET-OMat) where that lies near the starting structure, and from the starting structure too where the guess goes far. A few collinear magnetic orders are tried wherever a moment survives, and the relaxation keeps the starting symmetry unless such an order lowers it. All this is at 0 K, for perfectly ordered crystals, without zero-point energy, spin–orbit coupling or a Hubbard U. VASP gives the energies, forces and stresses, and our own optimiser moves the atoms and the cell, with the stress corrected for the finite cutoff."}, "structure": {"cell": {"a": 7.518, "c": 9.215}, "sites": [["Hg", "6c", 0.4956, 0.5044, 0], ["As", "2a", 0, 0, 0.0176], ["S", "2b", "1/3", "2/3", 0.1424], ["S", "6c", 0.1486, 0.8514, 0.3816], ["Br", "2b", "1/3", "2/3", 0.7225]], "relaxed_in": "vdW-DF3-opt2", "starting_structure": "a measured one from the Crystallography Open Database", "before_relaxation": {"space_group": "P6_3mc", "cell": {"a": 7.43, "c": 9.364}, "sites": [["Hg", "6c", 0.4954, 0.5046, 0], ["As", "2a", 0, 0, 0.018], ["S", "2b", "1/3", "2/3", 0.137], ["S", "6c", 0.1488, 0.8512, 0.3852], ["Br", "2b", "1/3", "2/3", 0.7216]]}}, "values": {"volume_Å3_per_atom": 25.06, "density_g_per_cm3": 6.52, "formation_energy_eV_per_atom": -0.222, "band_gap_eV": 1.31, "least_direct_gap_eV": 1.57, "magnetic_order": "none"}, "measured": ["Measured at an unlisted temperature: a = 7.430 Å and c = 9.364 Å (Inorganic Chemistry, 2000; COD 4321634). The relaxed volume is 0.8% larger. In the measured cell, the relaxed fractional coordinates put every atom within 0.06 Å of its measured place."], "notes_on_the_results": {"notes": ["Relaxed Hg₃AsS₄Br: space group P6_3mc, 18 atoms in the primitive cell, 25.06 Å³ per atom, 6.52 g/cm³", "Neighbours: Hg has 3 S (1 at 2.49 and 2 at 2.57 Å) and 2 Br at 3.03 and 3.32 Å. As has 3 S at 2.31 Å [AsS₃ trigonal pyramid]. S1 has 3 Hg at 2.49 Å. S2 has 1 As at 2.31 Å and 2 Hg at 2.57 Å. Br has 6 Hg (3 at 3.03 and 3 at 3.32 Å). The shortest Hg–Hg distance is 3.66 Å.", "Formation energy: −0.222 eV per atom, from bcc Hg (space group Im-3m; vdW-DF3-opt2 puts this form 17 meV per atom lower than α-Hg), grey As (space group R-3m), orthorhombic S₈ (space group Fddd) and solid Br₂ (space group Cmce).", "Magnetism: no moments survive from a start with parallel spins.", "Band gap (vdW-DF3-opt2): 1.31 eV, indirect, from a point near k = (0.28, 0.17, 0) to a point near k = (0, 0, 0.27). The least direct gap is 1.57 eV, at Γ. Here k is in the reciprocal axes of the conventional cell."]}, "run_times": {"this_calculation": ["The learned potential PET-MAD, first guess at the structure, which DFT may not use (18 atoms): 10 s on 4 vCPUs (AMD EPYC).", "VASP, vdW-DF3-opt2 single point (18 atoms, 18 k-points, spin-polarised, light settings): 85 s on 32 vCPUs (AMD EPYC).", "The learned potential PET-OMat, finite-difference Hessian to precondition DFT's relaxation, 2 runs (18 atoms): 11 to 13 s each on 4 vCPUs (AMD EPYC).", "VASP, vdW-DF3-opt2 relaxation, 2 runs (18 atoms): 5.1 min (4×4×4 k-mesh, 3 steps) and 8.5 min (18 k-points, 5 steps) on 32 vCPUs.", "VASP, vdW-DF3-opt2 single point with band energies (18 atoms, 3×3×3 k-mesh, bands at 77 k-points): 5.3 min on 32 vCPUs (AMD EPYC).", "Together these used 11 vCPU-hours."]}}